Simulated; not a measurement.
{"formula": "LuMnO3", "space_group": "P6_3cm", "property": "relaxed structure and ground state", "method": {"name": "vdW-DF2", "program": "VASP 6.6.1", "in_general": "The crystal is relaxed with density functional theory in VASP, a plane-wave PAW code, using vdW-DF2, a nonlocal van der Waals functional, with spin. DFT starts from a learned potential's guess (PET-MAD or PET-OMat) where that lies near the starting structure, and from the starting structure too where the guess goes far. A few collinear magnetic orders are tried wherever a moment survives, and the relaxation keeps the starting symmetry unless such an order lowers it. All this is at 0 K, for perfectly ordered crystals, without zero-point energy, spin–orbit coupling or a Hubbard U. VASP gives the energies, forces and stresses, and our own optimiser moves the atoms and the cell, with the stress corrected for the finite cutoff.", "caveats": ["This functional's exchange is a GGA's, which makes a magnetic insulator's gap far too narrow, or closes it. In our test rev-vdW-DF2 gave NiCl₂ 1.0 eV, where HSE06 gave 4.2."]}, "notes": ["This functional's exchange is a GGA's, which makes a magnetic insulator's gap far too narrow, or closes it. In our test rev-vdW-DF2 gave NiCl₂ 1.0 eV, where HSE06 gave 4.2."], "structure": {"cell": {"a": 6.155, "c": 11.659}, "sites": [["Lu", "2a", 0, 0, 0], ["Lu", "4b", "1/3", "2/3", 0.0452], ["Mn", "6c", 0.3338, 0, 0.2759], ["O", "2a", 0, 0, 0.3011], ["O", "4b", "1/3", "2/3", 0.2549], ["O", "6c", 0.3049, 0, 0.1117], ["O", "6c", 0.3618, 0, 0.4393]], "relaxed_in": "vdW-DF2", "starting_structure": "a measured one from the Crystallography Open Database", "before_relaxation": {"space_group": "P6_3cm", "cell": {"a": 6.038, "c": 11.361}, "sites": [["Lu", "2a", 0, 0, 0], ["Lu", "4b", "1/3", "2/3", 0.0436], ["Mn", "6c", 0.3355, 0, 0.2747], ["O", "2a", 0, 0, 0.3024], ["O", "4b", "1/3", "2/3", 0.2549], ["O", "6c", 0.307, 0, 0.1097], ["O", "6c", 0.3614, 0, 0.4377]]}}, "values": {"volume_Å3_per_atom": 12.75, "density_g_per_cm3": 7.24, "formation_energy_eV_per_atom": -2.994, "band_gap_eV": 0.65, "least_direct_gap_eV": 0.68, "magnetic_order": "antiferromagnetic", "net_spin_moment_μB_per_formula_unit": 0.0, "largest_atomic_spin_moment_μB": 3.08}, "measured": ["Measured at 293 K: a = 6.038 Å and c = 11.361 Å (Acta Crystallographica E, 2001; COD 2200582). The relaxed volume is 6.6% larger. In the measured cell, the relaxed fractional coordinates put every atom within 0.03 Å of its measured place."], "notes_on_the_results": {"notes": ["Relaxed LuMnO₃: space group P6_3cm, 30 atoms in the primitive cell, 12.75 Å³ per atom, 7.24 g/cm³", "Neighbours: Lu1 and Lu2 have 7 O at 2.28 to 2.44 Å. Mn has 5 O at 1.91 to 2.08 Å [MnO₅ trigonal bipyramid]. O1 and O2 have 3 Mn at 2.06 to 2.08 Å and 1 Lu at 2.32 to 2.44 Å. O3 and O4 have 1 Mn at 1.91 to 1.92 Å and 3 Lu at 2.28 to 2.34 Å. The shortest Lu–Mn distance is 3.32 Å, Mn–Mn 3.55 Å and Lu–Lu 3.55 Å.", "Formation energy: −2.994 eV per atom, from hcp Lu (space group P6_3/mmc), antiferromagnetic γ-Mn (space group I4/mmm, not its usual form) and O₂ molecules.", "Magnetism: undecided, since the lowest states are too close to rank with confidence. One has a net moment of 1.3 μB per formula unit, and the results here are for another, which is antiferromagnetic, with no net moment. Spins are opposed in 2/3 of the Mn–Mn pairs at 3.55 Å. The moments within atomic spheres, whose radii are about 0.4 of each atom's shortest bond and so grow with it, are Mn ±3.08 and ±2.97; O1 ±0.03; O2 ±0.03; O4 ±0.03 μB.", "This is the lowest state found from 11 collinear starts. On the structure relaxed from parallel spins, rougher runs with fewer k-points give the states these energies in meV per Mn, by the share of Mn–Mn pairs that are opposed: 2/3 at 3.58 Å, 4/9 at 6.17 Å and none at 6.20 Å, −76; this order (2/3 at 3.58 Å, 5/9 at 6.17 Å and none at 6.20 Å), −76; 2/3 at 3.58 Å, 2/3 at 6.17 Å and 2/3 at 6.20 Å, −72; 4/9 at 3.58 Å, 7/9 at 6.17 Å and 2/3 at 6.20 Å, −49; parallel, 0. With each relaxed and with the full k-points, this state lies 81 meV per Mn below parallel spins. The list leaves out further states, from −39 up. In the list, the state at 0 is a metal.", "Band gap (vdW-DF2): 0.65 eV, indirect, from L to Γ. The least direct gap is 0.68 eV, at Γ."]}, "run_times": {"this_calculation": ["VASP, vdW-DF2 single point, 21 runs (spin-polarised): from 4.2 min (30 atoms, 100 k-points, light settings) to 69 min (60 atoms, 54 k-points, light settings) on 32 vCPUs, summing to 6.0 h.", "The learned potential PET-OMat, finite-difference Hessian to precondition DFT's relaxation, 4 runs: from 12 s (30 atoms) to 17 s (60 atoms) on 4 vCPUs (AMD EPYC), summing to 58 s.", "VASP, vdW-DF2 relaxation, 4 runs (spin-polarised): from 29 min (30 atoms, 32 k-points, 5 steps) to 2.1 h (60 atoms, 16 k-points, 5 steps) on 32 vCPUs, summing to 3.8 h.", "VASP, vdW-DF2 single point with band energies (30 atoms, 108 k-points, bands at 260 k-points, spin-polarised): 2.2 h on 32 vCPUs (AMD EPYC).", "Together these used 382 vCPU-hours."]}}